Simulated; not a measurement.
{"material": "MgGa2", "space_group": "P6_3/mmc (194)", "method": "Plane-wave PAW DFT in our DFT code, on a perfect, fully ordered crystal, which may really be disordered, or stable only at another pressure or temperature. The main method, r²SCAN, relaxed it at 0 K within its space group, and searched its primitive cell for a lower electronic or magnetic state. Its Fermi surface is in r²SCAN, PBEsol, LAK (the meta-GGA of Lebeda, Aschebrock and Kümmel), HSE06 and r²SCAN with spin–orbit coupling, all from that structure and any moments, with no further search. Spin–orbit coupling is left out unless it's named. The interpolated bands were cut into sheets at a row of energies, for a thermal mean at 295 K, and Chambers's formula was summed over the electrons' semiclassical orbits on them, without magnetic breakdown. Except in any section on phonons, the scattering isn't calculated. Every state is assumed to have either the same mean free path λ or the same relaxation time, whose size then cancels from the weak-field Hall coefficient. In PBEsol and r²SCAN with spin–orbit coupling the sheets are the program's coarser ones, since the run with the usual ones failed. The Hall tensors for assumed scattering in PBEsol and r²SCAN with spin–orbit coupling, at 295 K, and any bands' parts of them, come instead from further runs, in which our own code summed the weak-field limit of Chambers's formula over the sheets' triangles, with no orbits. Those sheets were cut at the usual accuracy, though in PBEsol and r²SCAN with spin–orbit coupling without the program's optional refinement.", "definitions": "The Hall tensor R is that of E = (R B) × J, and is negative for electrons. Its mean is a third of its trace. The Hall density is 1/|eR|, from that mean, and counts the carriers only for a single round pocket. ρλ is the resistivity times an equal path, and its mean is that of the mean conductivity. The Hall mobility is the size of the mean R over the mean resistivity, so in an anisotropic metal it mixes directions. It's left out where the anisotropy is extreme, or puts it above the mobility for every choice of axes. The ballistic conductance is per area of the named plane. x lies along a, y in the plane of a and b, and z at right angles to both.", "tests": "Our tests, as shares of a Hall tensor's largest component (or of 0.5e-10 m³/C, if that is more), for assumed scattering: in the main method, finer meshes and sheets moved about 4,000 metals' tensors at 0 K by a median 0.3%, about one in 100 by over 10%, and the worst by 56%. Our own sum over the triangles stands in for the orbits where the usual sheets failed, where ρλ differs over tenfold between directions, or where the tensors at 0 and 295 K lie very far apart. In PBEsol, VASP with BoltzTraP2 repeated 131 cells of up to 8 atoms within a median 2.5% for equal paths and 5% for equal times, though a tenth were over about 20% off, and the worst 73%. The finer settings moved the mean transverse magnetoresistance at 100 T nm by a median 0.3% of itself and up to 20%, where it's over 0.001%. HSE06's k-mesh is twice as coarse as the others', and neither it nor the phonons' meshes were tested.", "lab_check": "Our Hall coefficients missed their lab check, which was fixed beforehand for equal paths. In 15 nonmagnetic compounds at room temperature, two of them silicides and none an aluminide, the main method's differed from the measured ones by a median 59%, with one sign wrong, and 5 of 14 elements' signs were wrong too. For equal times the compounds' differed by 57%, with no sign wrong. With the phonons' own scattering they differed by 39%, with no sign wrong, in the 14 that gave a value. Most of the measurements are of films or were read off figures, and three doubtful ones were left out. Other studies of three of our worst misses, which we looked for only afterwards, differ from those used by up to tenfold and lie nearer to ours, so these figures may overstate our errors up to twofold.", "series": ["The Ga–Mg system: Hall coefficients"], "with_the_phonons'_scattering": "Its phonons weren't calculated, so its stability is unchecked too.", "Hall_coefficient_at_295_K_for_assumed_scattering_1e-10_m3_C": {"r²SCAN": {"equal_mean_free_paths": {"field along a": -5.12, "field along c": -3.42, "mean": -4.55}, "equal_relaxation_times": {"field along a": -2.73, "field along c": -1.57, "mean": -2.35}}, "PBEsol": {"equal_mean_free_paths": {"field along a": -3.57, "field along c": -2.79, "mean": -3.31}, "equal_relaxation_times": {"field along a": -3.17, "field along c": -1.73, "mean": -2.69}}, "LAK": {"equal_mean_free_paths": {"field along a": -4.96, "field along c": -3.37, "mean": -4.43}, "equal_relaxation_times": {"field along a": -2.22, "field along c": -1.44, "mean": -1.96}}, "HSE06": {"equal_mean_free_paths": {"field along a": -4.68, "field along c": -3.2, "mean": -4.18}, "equal_relaxation_times": {"field along a": -2.75, "field along c": -1.58, "mean": -2.36}}, "r²SCAN with spin–orbit coupling": {"equal_mean_free_paths": {"field along a": -5.25, "field along c": -3.47, "mean": -4.66}, "equal_relaxation_times": {"field along a": -2.9, "field along c": -1.72, "mean": -2.51}}}, "its_mean_for_equal_paths": {"sign": "All 5 methods with a value have it negative, though they share that assumption.", "range_across_methods_1e-10_m3_C": 1.35, "as_percent_of_their_mean_size": 32.0}, "from_that_mean": {"r²SCAN": {"sign": "as of electrons", "Hall_density_1e22_per_cm3": 1.37, "Hall_density_per_atom": 0.252, "Hall_mobility_for_each_nm_of_path_cm2_V_s": 2.63}, "PBEsol": {"sign": "as of electrons", "Hall_density_1e22_per_cm3": 1.88, "Hall_density_per_atom": 0.346, "Hall_mobility_for_each_nm_of_path_cm2_V_s": 2.34}, "LAK": {"sign": "as of electrons", "Hall_density_1e22_per_cm3": 1.41, "Hall_density_per_atom": 0.259, "Hall_mobility_for_each_nm_of_path_cm2_V_s": 2.53}, "HSE06": {"sign": "as of electrons", "Hall_density_1e22_per_cm3": 1.49, "Hall_density_per_atom": 0.274, "Hall_mobility_for_each_nm_of_path_cm2_V_s": 2.52}, "r²SCAN with spin–orbit coupling": {"sign": "as of electrons", "Hall_density_1e22_per_cm3": 1.34, "Hall_density_per_atom": 0.246, "Hall_mobility_for_each_nm_of_path_cm2_V_s": 2.68}}, "by_band_in_r²SCAN_for_equal_paths": {"about": "The bands near the Fermi level, upwards in energy, but for those with next to no part. Two that a screw axis sticks together on a face of the zone count as one.", "bands": [{"percent_of_the_conductivity": 3.6, "part_of_the_mean_Hall_coefficient_1e-10_m3_C": 0.641}, {"percent_of_the_conductivity": 35.0, "part_of_the_mean_Hall_coefficient_1e-10_m3_C": 3.0}, {"percent_of_the_conductivity": 61.4, "part_of_the_mean_Hall_coefficient_1e-10_m3_C": -8.2}]}, "magnetoresistance": {"about": "The rise of the resistivity in a field, in % and to no finer than 0.001, for equal paths. It depends only on the field times the path. A mean is over fields and currents along x, y and z. These values have no lab check.", "transverse_mean": {"r²SCAN": {"100 T nm": 2.1, "1000 T nm": 59.0}, "PBEsol": {"100 T nm": 2.3, "1000 T nm": 58.0}, "LAK": {"100 T nm": 2.0, "1000 T nm": 57.0}, "HSE06": {"100 T nm": 2.1, "1000 T nm": 57.0}, "r²SCAN with spin–orbit coupling": {"100 T nm": 2.0, "1000 T nm": 58.0}}, "longitudinal_mean": {"r²SCAN": {"100 T nm": 0.64, "1000 T nm": 11.0}, "PBEsol": {"100 T nm": 0.81, "1000 T nm": 13.0}, "LAK": {"100 T nm": 0.61, "1000 T nm": 11.0}, "HSE06": {"100 T nm": 0.64, "1000 T nm": 11.0}, "r²SCAN with spin–orbit coupling": {"100 T nm": 0.53, "1000 T nm": 11.0}}, "in_r²SCAN_at_100_T_nm": {"field along x": {"current along x": 0.61, "current along y": 1.4, "current along z": 2.4}, "field along y": {"current along x": 1.4, "current along y": 0.63, "current along z": 2.4}, "field along z": {"current along x": 2.5, "current along y": 2.5, "current along z": 0.67}}}, "Fermi_surface": {"r²SCAN": {"rho_lambda_1e-16_ohm_m2": {"along a": 15.5, "along c": 22.3, "mean": 17.3}, "mean_speed_1e5_m_s": 9.29, "ballistic_conductance_1e15_S_m2": {"(0001)": 0.357, "(10-10)": 0.452, "(11-20)": 0.466, "(10-11)": 0.444}}, "PBEsol": {"rho_lambda_1e-16_ohm_m2": {"along a": 12.9, "along c": 17.9, "mean": 14.2}, "mean_speed_1e5_m_s": 9.59, "ballistic_conductance_1e15_S_m2": {"(0001)": 0.448, "(10-10)": 0.549, "(11-20)": 0.563, "(10-11)": 0.542}}, "LAK": {"rho_lambda_1e-16_ohm_m2": {"along a": 15.7, "along c": 22.8, "mean": 17.5}, "mean_speed_1e5_m_s": 9.4, "ballistic_conductance_1e15_S_m2": {"(0001)": 0.351, "(10-10)": 0.449, "(11-20)": 0.462, "(10-11)": 0.439}}, "HSE06": {"rho_lambda_1e-16_ohm_m2": {"along a": 15.0, "along c": 21.2, "mean": 16.6}, "mean_speed_1e5_m_s": 10.1, "ballistic_conductance_1e15_S_m2": {"(0001)": 0.375, "(10-10)": 0.47, "(11-20)": 0.484, "(10-11)": 0.462}}, "r²SCAN with spin–orbit coupling": {"rho_lambda_1e-16_ohm_m2": {"along a": 15.6, "along c": 22.5, "mean": 17.4}, "mean_speed_1e5_m_s": 9.2, "ballistic_conductance_1e15_S_m2": {"(0001)": 0.354, "(10-10)": 0.449, "(11-20)": 0.464, "(10-11)": 0.44}}}, "at_0_K": {"Hall_coefficient_1e-10_m3_C": {"r²SCAN": {"equal_mean_free_paths": {"field along a": -5.19, "field along c": -3.41, "mean": -4.6}, "equal_relaxation_times": {"field along a": -2.77, "field along c": -1.57, "mean": -2.37}}}, "largest_change_of_a_component_with_finer_meshes_and_sheets_in_r²SCAN": {"equal_mean_free_paths": {"1e-10_m3_C": 0.007, "percent_of_the_largest_component": 0.1}, "equal_relaxation_times": {"1e-10_m3_C": 0.003, "percent_of_the_largest_component": 0.1}}}, "copper_calculated_likewise": {"Hall_coefficient_at_295_K_1e-10_m3_C": {"with_the_phonons'_scattering": {"r²SCAN": -0.399, "PBEsol": -0.389, "RPBE": -0.477}, "equal_mean_free_paths": {"r²SCAN": -0.357, "PBEsol": -0.358, "LAK": -0.35, "HSE06": -0.375}, "equal_relaxation_times": {"r²SCAN": -0.452, "PBEsol": -0.453, "LAK": -0.444, "HSE06": -0.472}}, "transverse_magnetoresistance_at_100_T_nm_percent": {"r²SCAN": 0.027, "PBEsol": 0.027, "LAK": 0.027, "HSE06": 0.028}}, "structure_in_r²SCAN": {"conventional_cell": {"lengths_A": [4.2834, 4.2834, 6.9342], "angles_deg": [90.0, 90.0, 120.0]}, "primitive_vectors_A": [[4.2834, 0.0, 0.0], [-2.1417, 3.7096, 0.0], [0.0, 0.0, 6.9342]], "fractional_sites": [["Mg", 0.0, 0.0, 0.25], ["Mg", 0.0, 0.0, 0.75], ["Ga", 0.3333, 0.6667, 0.0528], ["Ga", 0.6667, 0.3333, 0.5528], ["Ga", 0.6667, 0.3333, 0.9472], ["Ga", 0.3333, 0.6667, 0.4472]]}, "run_times": ["r²SCAN relaxation of the crystal, with a search for lower electronic states, in our DFT code (6 atoms): 28 s on 32 vCPUs (AMD EPYC).", "r²SCAN Fermi sheets at 295 K, with their orbits in a magnetic field, in our DFT code (6 atoms): 164 s on 16 vCPUs (Intel Xeon).", "r²SCAN Fermi sheets at 0 K, with their orbits in a magnetic field, in our DFT code, 2 runs (6 atoms): 54 to 71 s each on 16 vCPUs (Intel Xeon).", "PBEsol Fermi sheets at 295 K, with their orbits in a magnetic field, in our DFT code, in which at least one calculation stopped for want of memory: 41 s on 16 vCPUs (AMD EPYC).", "PBEsol Fermi sheets at 295 K, with their orbits in a magnetic field, in our DFT code (6 atoms): 31 s on 16 vCPUs (AMD EPYC).", "LAK Fermi sheets at 295 K, with their orbits in a magnetic field, in our DFT code (6 atoms): 131 s on 16 vCPUs (Intel Xeon).", "HSE06 Fermi sheets at 295 K, with their orbits in a magnetic field, in our DFT code (6 atoms): 294 s on 16 vCPUs (Intel Xeon).", "r²SCAN with spin–orbit coupling Fermi sheets at 295 K, with their orbits in a magnetic field, in our DFT code, in which at least one calculation stopped for want of memory: 140 s on 16 vCPUs (Intel Xeon).", "r²SCAN with spin–orbit coupling Fermi sheets at 295 K, with their orbits in a magnetic field, in our DFT code (6 atoms): 43 s on 16 vCPUs (Intel Xeon).", "PBEsol Fermi sheets at 295 K, for the sum over their triangles, in our DFT code (6 atoms): 23 s on 16 vCPUs (Intel Xeon).", "r²SCAN with spin–orbit coupling Fermi sheets at 295 K, for the sum over their triangles, in our DFT code (6 atoms): 39 s on 16 vCPUs (Intel Xeon)."]}